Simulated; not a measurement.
{"formula": "La3Co4Ge4", "space_group": "I-43m", "property": "Bader charges", "method": {"name": "r²SCAN, with Bader's analysis of the density", "program": "our DFT code", "known_error": "In our tests on over 100 crystals, our DFT code's and VASP's mean charges of an element differed by 0.01 e in the median, and by about 0.3 e at most, in perchlorates, where our DFT code's match a calculation with all the electrons."}, "notes": ["A Bader charge is not an oxidation state: in a salt it's usually smaller, and in an alloy it also counts how the atoms share the space.", "Our own script averages the atoms' charges, and gives any maximum of the density on a bond between two like atoms of a non-metal or metalloid to those atoms.", "Electrons between the atoms, as in an electride, count as an atom's unless the density has a maximum there.", "The remaining notes are on the crystal's structure and ground state.", "r²SCAN puts the magnetic metals Cr, Fe and Co too low in energy beside many of their compounds, so one that has been made can seem unstable, most of all where that element is among its competing phases.", "r²SCAN can give a metal moments that are too large, or that the real one lacks, and can choose the wrong order."], "caution": "The crystal's structure or ground state is in some doubt; see the notes after the results.", "structure": {"cell": {"a": 7.443}, "sites": [["La", "6b", 0, 0.5, 0.5], ["Co", "8c", 0.1285, 0.1285, 0.1285], ["Ge", "8c", 0.3113, 0.3113, 0.3113]], "relaxed_in": "r²SCAN", "starting_structure": "a calculated one from the Alexandria database"}, "values": {"mean_charges_e": {"La": 1.38, "Co": -0.27, "Ge": -0.77}, "mean_basin_volumes_Å3": {"La": 22.0, "Co": 13.9, "Ge": 21.1}}, "ground_state": {"method": "r²SCAN", "program": "our DFT code", "energy_above_hull_meV_per_atom": 40, "magnetic_order": "antiferromagnetic"}, "notes_on_the_results": {"notes": ["The remaining notes are on the crystal's structure and ground state.", "Learned potentials relaxed some other structures of this formula and put them higher, and DFT didn't calculate them, so one may still be lower."]}, "run_times": {"this_property": ["Our DFT code, r²SCAN single point with Bader charges (22 atoms, 256 k-points, spin-polarised): 55 s on 16 vCPUs (AMD EPYC)."]}}